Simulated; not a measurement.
{"formula": "Bi6ZnO7(PO4)2", "space_group": "C2", "property": "point defect", "of": {"defect": "Er on Bi's site", "site": ["Bi", "4c", 0.0278, 0.543, 0.7444]}, "method": {"name": "r²SCAN supercell at one k-point, searched from several starting structures in PBEsol, corrected for its size, and set against HSE06's band edges, with the 4f electrons of Er held in the core, as many as Er³⁺ has", "program": "VASP 6.6.1, with our DFT code for the band edges and the permittivity, and pydefect 0.10.1 for the correction", "known_error": "This sort of defect wasn't checked systematically, but donors' levels deeper than 0.1 eV were 0.4 eV from measured ones on average, and anion vacancies' 0.6 eV; any level at which the 4f shell of Er gains or loses an electron is missing, and so is any charge that needs one, and localised holes were up to 0.8 eV too deep; formation energies were 0.5 eV off for Schottky and Frenkel pairs, nearly all in halides, and a like calculation of neutral oxygen vacancies was 0.8 eV off."}, "notes": ["The 4f electrons of Er are held in the core, so any band edge, level or trapping that they would bring is left out.", "An electron that might trap itself beside it wasn't sought. This Er has no valence electron left to give once the defect's charge is 0, so at +2 the further holes are on the host's atoms. Only the nearest neighbours are listed, so longer bonds may be left out. In such a compound of Bi, HSE06's gap may be too wide as well as too narrow, and the levels' depths err with it. The edges' error also passes into the formation energies of charged states, and of those with a shallow or localised carrier.", "The remaining notes are on the crystal's structure and ground state.", "With spin–orbit coupling a gap in r²SCAN is usually too narrow, so it needn't be nearer the real one than the gap without."], "caution": "Some of these results are doubtful; see the notes after them.", "structure": {"cell": {"a": 15.232, "b": 5.456, "c": 17.123, "beta": 104.6}, "sites": [["Bi", "4c", 0.0219, 0, 0.4039], ["Bi", "4c", 0.0278, 0.543, 0.7444], ["Bi", "4c", 0.0709, 1.0072, 0.924], ["Bi", "4c", 0.0958, 0.5032, 0.0881], ["Bi", "4c", 0.1429, 0.0201, 0.244], ["Bi", "4c", 0.2083, 0.4855, 0.3904], ["Zn", "4c", 0.1893, 0.9761, 0.77], ["P", "4c", 0.1389, 0.4371, 0.5754], ["P", "4c", 0.2163, 0.4667, 0.8979], ["O", "2a", 0, 0.26, 0], ["O", "2a", 0, 0.7502, 0], ["O", "4c", 0.0229, 0.7373, 0.1612], ["O", "4c", 0.0327, 0.2333, 0.1595], ["O", "4c", 0.0516, 0.3837, 0.6044], ["O", "4c", 0.0688, 0.911, 0.7099], ["O", "4c", 0.0924, 0.7201, 0.3375], ["O", "4c", 0.0944, 0.2102, 0.3365], ["O", "4c", 0.1409, 0.2719, 0.5026], ["O", "4c", 0.1438, 0.7087, 0.5553], ["O", "4c", 0.1754, 0.6945, 0.8462], ["O", "4c", 0.176, 0.4502, 0.9706], ["O", "4c", 0.1808, 0.2386, 0.8438], ["O", "4c", 0.1795, -0.0239, 0.0835], ["O", "4c", 0.2063, 0.4034, 0.2646], ["O", "4c", 0.2222, 0.3598, 0.6449]], "relaxed_in": "r²SCAN", "starting_structure": "a calculated one from the Materials Project"}, "values": {"host_band_gap_eV": 4.06, "stable_charges": [2, 1, 0], "transition_levels": [{"charges": "+2/+1", "above_valence_band_eV": null, "below_conduction_band_eV": null}, {"charges": "+1/0", "above_valence_band_eV": 0.72, "below_conduction_band_eV": 3.33, "kind": "hole localised at the defect"}], "formation_energy_with_fermi_level_at_valence_band_top_eV": {"+2": -0.17, "+1": -0.07, "0": 0.66}, "formation_energy_with_fermi_level_in_mid_gap_eV": 0.66, "growth_for_these_energies": {"favours_the_defect": "most", "chemical_potentials_from_elements_at_0_K_eV": {"Er": -8.82, "Bi": -1.6}, "in_equilibrium_with": ["solid ZnO from the Materials Project", "solid ErPO₄ from the Materials Project", "solid Bi₁₅O₂₁(PO₄) from the Materials Project"]}, "unpaired_electrons_outside_4f_shells": {"+2": 0, "+1": 1, "0": 0}, "capture_of_a_carrier": {"charge_before": 1, "captures": "electron", "zero_phonon_line_eV": 3.33, "relaxation_energy_eV": 1.34, "mean_phonon_energy_meV": 46, "huang_rhys_factor": 29.2, "classical_barrier_to_nonradiative_capture_eV": 0.74, "emission_peak_if_radiative_eV": 1.99, "emission_width_at_300_K_eV": 0.69}}, "ground_state": {"method": "r²SCAN", "program": "our DFT code", "energy_above_hull_meV_per_atom": 0, "magnetic_order": "none"}, "notes_on_the_results": {"notes": ["Charges from +2 to −2 were calculated, in a supercell of 144 atoms whose images lie 11.2 Å apart. There, at one mean-value k-point, away from Γ, VASP relaxed 18 defect structures with PBEsol, and then, with r²SCAN, the best at each charge that the defect held. A relaxation stops, often at its first step in the second functional, once it is predicted to gain under 4 meV more in the first or 8 meV in the second, and that gain is counted. One that runs out of steps may have up to 50 meV left. The size correction (after Kumagai and Oba) uses a static permittivity of 20 to 38 by axis. Of three sites it is on the one that is lowest at a charge of 0, by 0.05 and 0.15 eV in PBEsol. Its other charges were started only there, and on another site its levels may differ. Of the six sites that Bi has, only three were calculated.", "Aligned by the mean electrostatic potential, HSE06's valence-band top lies 0.60 eV below r²SCAN's, and its conduction-band bottom 0.22 eV above r²SCAN's, whose gap is 3.24 eV with the supercell's settings. These values leave out spin–orbit coupling, which narrows the ground state's gap by 0.39 eV. Unless it is said below, a deep level stays put while those edges move, so its depth changes by that edge's shift.", "The level (+2/+1) isn't settled, since if the localised hole comes out too deep, it comes out too near the valence band. The crossing (+2/0) doesn't depend on that, and lies 0.41 eV above the valence-band top. At the level (+1/0) the hole is localised on a single O (one with 1 Bi, 1 Er and 1 Zn neighbours). Its energy is taken from the orbital that it empties, in the distorted cell with that orbital filled, since r²SCAN would spread it out, and moves with the valence-band top from r²SCAN to HSE06.", "At a charge of 0, it has 8 O at 2.25 to 2.62 Å, where Bi had 7 O at 2.23 to 2.72 Å. At a charge of +2, it has 8 O at 2.26 to 2.46 Å, where Bi had 7 O at 2.23 to 2.72 Å, and lies 0.4 Å off the site, and two O have formed a bond of 1.53 Å. At a charge of +1 the defect has the localised hole. 67% of its orbital is on one O, with 16% on another O nearby. The first O's bond to Zn, of 1.88 Å, lengthens by 0.02 Å, its bond to Bi, of 2.10 Å, lengthens by 0.15 Å, and its bond to Er, of 2.25 Å, lengthens by 0.20 Å. The O moves 0.27 Å relative to those neighbours. Farther out, one O at 3.16 Å moves most, by 0.43 Å inwards.", "At a charge of +1 the defect can capture an electron from the conduction-band bottom, which frees 3.33 eV. The atoms then move, by 5.5 amu^½ Å in mass-weighted distance, and give 1.34 eV to phonons, so the emission peaks at 1.99 eV. Of that relaxation, 0.27 eV is the correction for the cell's size, mostly for the ions' polarisation beyond it. The motion and its forces are only those within the cell. By the forces that set off that motion, the phonons' mean energy is 46 meV, and so the Huang–Rhys factor is 29. That makes the band 0.59 eV wide at half its height in the cold, and 0.69 eV at 300 K. The two states' parabolas cross 0.74 eV up, which is the classical barrier to capture without light. Any error in HSE06's gap passes into these energies. Stiff modes rule the phonons' mean energy, so the Huang–Rhys factor is a lower bound. This isn't the light of a transition within Er's own d or f shells, which wasn't calculated. In our tests in GaN, this method's emission peaks were 0.15 to 0.9 eV too low.", "By this method a hole also traps itself in the perfect crystal, by 0.52 eV, so no more than the rest of its depth binds it to the defect.", "These numbers aren't settled, and are only for information. Counted from the valence-band top, the runs put the level (+2/+1) at 0.10 eV.", "O₂ is taken as no richer than at 1000 K and 1 bar, and all else is at 0 K. With the Fermi level less than 0.08 eV above the valence-band top its energy is below zero, so it would form until it had pushed the Fermi level back.", "The remaining notes are on the crystal's structure and ground state.", "The ground state's band edges weren't searched for again with spin–orbit coupling, so its gap with that may be too wide.", "Without spin–orbit coupling, a wide gap in r²SCAN of an oxide of Bi is typically within about 10% of the measured edge of absorption."]}, "run_times": {"this_property": ["Our DFT code, r²SCAN single point, 2 runs (48 atoms): 20 s (25 k-points) and 49 s (80 k-points) on 16 vCPUs (AMD EPYC).", "Our DFT code, HSE06 single point with band energies (48 atoms, 12 k-points, bands at 5 k-points): 7.1 min on 32 vCPUs (AMD EPYC).", "Our DFT code, r²SCAN single point with band energies (48 atoms, 36 k-points, bands at 4 k-points): 28 s on 16 vCPUs (AMD EPYC).", "Our DFT code, r²SCAN DFPT Γ-point phonons, permittivity and Born charges with their ground state (48 atoms, 25 k-points, further k-points of its own for the field's response): 9.5 min on 16 vCPUs (AMD EPYC).", "pydefect, finite-size charge corrections, 20 runs: 3 to 17 s each on 4 vCPUs (AMD EPYC), summing to 1.9 min.", "Its runs, timed or not, include those on the perfect crystal, and any on an element, but not those behind its hull of competing phases."]}}